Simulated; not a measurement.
{"formula": "Ca6CuZn5", "space_group": "Cmmm", "property": "Bader charges", "method": {"name": "r²SCAN, with Bader's analysis of the density", "program": "our DFT code", "known_error": "In our tests on over 100 crystals, our DFT code's and VASP's mean charges of an element differed by 0.01 e in the median, and by about 0.3 e at most, in perchlorates, where our DFT code's match a calculation with all the electrons."}, "notes": ["A Bader charge is not an oxidation state: in a salt it's usually smaller, and in an alloy it also counts how the atoms share the space.", "Our own script averages the atoms' charges, and gives any maximum of the density on a bond between two like atoms of a non-metal or metalloid to those atoms.", "Electrons between the atoms, as in an electride, count as an atom's unless the density has a maximum there."], "values": {"mean_charges_e": {"Ca": 1.29, "Cu": -1.37, "Zn": -1.27}, "mean_basin_volumes_Å3": {"Ca": 15.3, "Cu": 31.9, "Zn": 32.8}}, "structure": {"cell": {"a": 5.142, "b": 15.435, "c": 7.254}, "sites": [["Ca", "4k", 0, 0, 0.245], ["Ca", "8n", 0, 0.3357, 0.2479], ["Cu", "2b", 0.5, 0, 0], ["Zn", "2c", 0.5, 0, 0.5], ["Zn", "4i", 0, 0.1717, 0], ["Zn", "4j", 0, 0.1672, 0.5]], "relaxed_in": "r²SCAN", "starting_structure": "a calculated one from the Alexandria database"}, "ground_state": {"method": "r²SCAN", "program": "our DFT code", "energy_above_hull_meV_per_atom": 45, "magnetic_order": "none"}, "run_times": {"this_property": ["Our DFT code, r²SCAN single point with Bader charges (12 atoms, 320 k-points): 16 s on 16 vCPUs (AMD EPYC)."]}}